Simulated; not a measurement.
{"series": "Responses to fields and strains: ZrO2 with n Y on cation sites and n Cl on anion sites, in a cell of 32 formula units, stress-free", "what_changes": "the number n", "about": "These values are gathered from the members' own records, and the series may have further members that aren't given here. A pair of members is compared in the methods that have both. The methods disagree on it if two put it in opposite orders, each by more than any stated margin, and it's otherwise too close to tell if one is within that margin. Signs are counted likewise. A percentage is null where the mean size is within the margin. Agreement between methods doesn't show that they're right.", "quantities": [{"quantity": "the polar phase's mean static permittivity", "methods_and_checks": ["DFT, for one domain at 0 K, from structures that the learned potential PET-MAD proposed. Each functional has its own relaxations. Against measurements, the static permittivity of stress-free cells in r²SCAN+rVV10 had errors of −31 to +145% (8 values) in HfO2 and its alloys and −11 to +27% (6 values) in ZrO2 and its alloys."], "members": [{"member": "n = 0 (Zr32O64)", "r²SCAN+rVV10": 25.0, "r²SCAN": 25.8, "PBEsol": 26.4, "LDA": 24.5, "HSE06": 24.8}, {"member": "n = 1 (Zr31YO63Cl)", "r²SCAN+rVV10": 25.1, "r²SCAN": 26.0, "PBEsol": 26.5, "LDA": 24.6, "HSE06": 25.0}, {"member": "n = 2 (Zr30Y2O62Cl2)", "r²SCAN+rVV10": 25.9, "r²SCAN": 27.0, "PBEsol": 27.2, "LDA": 25.1, "HSE06": 26.0}], "agreement": {"margin": 0.3, "all methods": {"on_each_member's_sign": {"agree": 3, "disagree": 0}, "on_each_pair's_order": {"agree": 2, "disagree": 0, "too_close_to_tell": 1}}, "r²SCAN against r²SCAN+rVV10": {"on_each_member's_sign": {"agree": 3, "disagree": 0}, "on_each_pair's_order": {"agree": 2, "disagree": 0, "too_close_to_tell": 1}, "mean_difference": 0.933, "mean_absolute_difference_as_percent_of_the_mean_size": 3.7, "mean_absolute_difference_in_changes_between_members_as_percent_of_their_mean_size": 33.3}, "PBEsol against r²SCAN+rVV10": {"on_each_member's_sign": {"agree": 3, "disagree": 0}, "on_each_pair's_order": {"agree": 2, "disagree": 0, "too_close_to_tell": 1}, "mean_difference": 1.37, "mean_absolute_difference_as_percent_of_the_mean_size": 5.4, "mean_absolute_difference_in_changes_between_members_as_percent_of_their_mean_size": 11.1}, "LDA against r²SCAN+rVV10": {"on_each_member's_sign": {"agree": 3, "disagree": 0}, "on_each_pair's_order": {"agree": 2, "disagree": 0, "too_close_to_tell": 1}, "mean_difference": -0.6, "mean_absolute_difference_as_percent_of_the_mean_size": 2.4, "mean_absolute_difference_in_changes_between_members_as_percent_of_their_mean_size": 33.3}, "HSE06 against r²SCAN+rVV10": {"on_each_member's_sign": {"agree": 3, "disagree": 0}, "on_each_pair's_order": {"agree": 2, "disagree": 0, "too_close_to_tell": 1}, "mean_difference": -0.0667, "mean_absolute_difference_as_percent_of_the_mean_size": 0.5, "mean_absolute_difference_in_changes_between_members_as_percent_of_their_mean_size": 33.3}}}, {"quantity": "the polar phase's e33, in C/m²", "methods_and_checks": ["DFT, for one domain at 0 K, from structures that the learned potential PET-MAD proposed. Each functional has its own relaxations. Signs are for an axis along the polarisation, as counted from the fluorite structure. This quantity wasn't checked against measurements in HfO2 or ZrO2."], "members": [{"member": "n = 0 (Zr32O64)", "r²SCAN+rVV10": -1.66, "r²SCAN": -1.48, "PBEsol": -1.56, "LDA": -1.78, "HSE06": -1.41}, {"member": "n = 1 (Zr31YO63Cl)", "r²SCAN+rVV10": -1.69, "r²SCAN": -1.54, "PBEsol": -1.59, "LDA": -1.8, "HSE06": -1.5}, {"member": "n = 2 (Zr30Y2O62Cl2)", "r²SCAN+rVV10": -1.96, "r²SCAN": -1.86, "PBEsol": -1.87, "LDA": -2.06, "HSE06": -1.86}], "agreement": {"margin": 0.015, "all methods": {"on_each_member's_sign": {"agree": 3, "disagree": 0}, "on_each_pair's_order": {"agree": 3, "disagree": 0}}, "r²SCAN against r²SCAN+rVV10": {"on_each_member's_sign": {"agree": 3, "disagree": 0}, "on_each_pair's_order": {"agree": 3, "disagree": 0}, "mean_difference": 0.143, "mean_absolute_difference_as_percent_of_the_mean_size": 8.1, "mean_absolute_difference_in_changes_between_members_as_percent_of_their_mean_size": 26.7}, "PBEsol against r²SCAN+rVV10": {"on_each_member's_sign": {"agree": 3, "disagree": 0}, "on_each_pair's_order": {"agree": 3, "disagree": 0}, "mean_difference": 0.0967, "mean_absolute_difference_as_percent_of_the_mean_size": 5.5, "mean_absolute_difference_in_changes_between_members_as_percent_of_their_mean_size": 3.3}, "LDA against r²SCAN+rVV10": {"on_each_member's_sign": {"agree": 3, "disagree": 0}, "on_each_pair's_order": {"agree": 3, "disagree": 0}, "mean_difference": -0.11, "mean_absolute_difference_as_percent_of_the_mean_size": 6.2, "mean_absolute_difference_in_changes_between_members_as_percent_of_their_mean_size": 6.7}, "HSE06 against r²SCAN+rVV10": {"on_each_member's_sign": {"agree": 3, "disagree": 0}, "on_each_pair's_order": {"agree": 3, "disagree": 0}, "mean_difference": 0.18, "mean_absolute_difference_as_percent_of_the_mean_size": 10.2, "mean_absolute_difference_in_changes_between_members_as_percent_of_their_mean_size": 50.0}}}, {"quantity": "the polar phase's d33 with its plane clamped, in pm/V", "methods_and_checks": ["DFT, for one domain at 0 K, from structures that the learned potential PET-MAD proposed. Each functional has its own relaxations. Signs are for an axis along the polarisation, as counted from the fluorite structure. This quantity wasn't checked against measurements in HfO2 or ZrO2."], "members": [{"member": "n = 0 (Zr32O64)", "r²SCAN+rVV10": -4.43, "r²SCAN": -3.9, "PBEsol": -4.29, "LDA": -4.76, "HSE06": -3.56}, {"member": "n = 1 (Zr31YO63Cl)", "r²SCAN+rVV10": -4.73, "r²SCAN": -4.27, "PBEsol": -4.61, "LDA": -5.06, "HSE06": -3.98}, {"member": "n = 2 (Zr30Y2O62Cl2)", "r²SCAN+rVV10": -5.86, "r²SCAN": -5.49, "PBEsol": -5.77, "LDA": -6.22, "HSE06": -5.29}], "agreement": {"margin": 0.05, "all methods": {"on_each_member's_sign": {"agree": 3, "disagree": 0}, "on_each_pair's_order": {"agree": 3, "disagree": 0}}, "r²SCAN against r²SCAN+rVV10": {"on_each_member's_sign": {"agree": 3, "disagree": 0}, "on_each_pair's_order": {"agree": 3, "disagree": 0}, "mean_difference": 0.453, "mean_absolute_difference_as_percent_of_the_mean_size": 9.1, "mean_absolute_difference_in_changes_between_members_as_percent_of_their_mean_size": 11.2}, "PBEsol against r²SCAN+rVV10": {"on_each_member's_sign": {"agree": 3, "disagree": 0}, "on_each_pair's_order": {"agree": 3, "disagree": 0}, "mean_difference": 0.117, "mean_absolute_difference_as_percent_of_the_mean_size": 2.3, "mean_absolute_difference_in_changes_between_members_as_percent_of_their_mean_size": 3.5}, "LDA against r²SCAN+rVV10": {"on_each_member's_sign": {"agree": 3, "disagree": 0}, "on_each_pair's_order": {"agree": 3, "disagree": 0}, "mean_difference": -0.34, "mean_absolute_difference_as_percent_of_the_mean_size": 6.8, "mean_absolute_difference_in_changes_between_members_as_percent_of_their_mean_size": 2.1}, "HSE06 against r²SCAN+rVV10": {"on_each_member's_sign": {"agree": 3, "disagree": 0}, "on_each_pair's_order": {"agree": 3, "disagree": 0}, "mean_difference": 0.73, "mean_absolute_difference_as_percent_of_the_mean_size": 14.6, "mean_absolute_difference_in_changes_between_members_as_percent_of_their_mean_size": 21.0}}}, {"quantity": "the tetragonal phase's mean static permittivity", "methods_and_checks": ["DFT, for one domain at 0 K, from structures that the learned potential PET-MAD proposed. Each functional has its own relaxations. Against measurements, the static permittivity of stress-free cells in r²SCAN+rVV10 had errors of −31 to +145% (8 values) in HfO2 and its alloys and −11 to +27% (6 values) in ZrO2 and its alloys."], "members": [{"member": "n = 0 (Zr32O64)", "r²SCAN+rVV10": 48.7, "r²SCAN": 56.8, "PBEsol": 51.5, "LDA": 40.2, "HSE06": 52.3}, {"member": "n = 1 (Zr31YO63Cl)", "note": "In r²SCAN+rVV10, r²SCAN, PBEsol and HSE06 the tetragonal cell has distorted with the cell's own period, and only 45 to 71% of the Hf and Zr that could have eight bonds keep them. That can halve its permittivity. The other methods are in a less distorted form. In r²SCAN+rVV10 the tetragonal cell would deform if it were wholly free, so its permittivity is only that of a held cell. The other methods weren't tested for that.", "PBEsol": 53.0, "LDA": 44.9, "HSE06": 40.8}, {"member": "n = 2 (Zr30Y2O62Cl2)", "note": "In r²SCAN+rVV10, r²SCAN, PBEsol and HSE06 the tetragonal cell has distorted with the cell's own period, and only 33 to 73% of the Hf and Zr that could have eight bonds keep them. That can halve its permittivity. The tetragonal phase's ions don't respond linearly to fields of ±1 MV/cm in r²SCAN+rVV10, so its linear values may hold only for much smaller ones.", "r²SCAN+rVV10": 61.6, "r²SCAN": 43.5, "PBEsol": 59.9, "LDA": 48.9, "HSE06": 39.6}]}, {"quantity": "the monoclinic phase's mean static permittivity", "methods_and_checks": ["DFT, for one domain at 0 K, from structures that the learned potential PET-MAD proposed. Each functional has its own relaxations. Against measurements, the static permittivity of stress-free cells in r²SCAN+rVV10 had errors of −31 to +145% (8 values) in HfO2 and its alloys and −11 to +27% (6 values) in ZrO2 and its alloys."], "members": [{"member": "n = 0 (Zr32O64)", "r²SCAN+rVV10": 19.8, "r²SCAN": 20.1, "PBEsol": 20.6, "LDA": 19.5, "HSE06": 19.2}, {"member": "n = 1 (Zr31YO63Cl)", "r²SCAN+rVV10": 20.1, "r²SCAN": 20.5, "PBEsol": 21.0, "LDA": 19.8, "HSE06": 19.7}, {"member": "n = 2 (Zr30Y2O62Cl2)", "r²SCAN+rVV10": 20.2, "r²SCAN": 20.7, "PBEsol": 21.1, "LDA": 19.8, "HSE06": 19.9}], "agreement": {"margin": 0.2, "all methods": {"on_each_member's_sign": {"agree": 3, "disagree": 0}, "on_each_pair's_order": {"agree": 2, "disagree": 0, "too_close_to_tell": 1}}, "r²SCAN against r²SCAN+rVV10": {"on_each_member's_sign": {"agree": 3, "disagree": 0}, "on_each_pair's_order": {"agree": 2, "disagree": 0, "too_close_to_tell": 1}, "mean_difference": 0.4, "mean_absolute_difference_as_percent_of_the_mean_size": 2.0, "mean_absolute_difference_in_changes_between_members_as_percent_of_their_mean_size": 50.0}, "PBEsol against r²SCAN+rVV10": {"on_each_member's_sign": {"agree": 3, "disagree": 0}, "on_each_pair's_order": {"agree": 2, "disagree": 0, "too_close_to_tell": 1}, "mean_difference": 0.867, "mean_absolute_difference_as_percent_of_the_mean_size": 4.3, "mean_absolute_difference_in_changes_between_members_as_percent_of_their_mean_size": 25.0}, "LDA against r²SCAN+rVV10": {"on_each_member's_sign": {"agree": 3, "disagree": 0}, "on_each_pair's_order": {"agree": 2, "disagree": 0, "too_close_to_tell": 1}, "mean_difference": -0.333, "mean_absolute_difference_as_percent_of_the_mean_size": 1.7, "mean_absolute_difference_in_changes_between_members_as_percent_of_their_mean_size": 25.0}, "HSE06 against r²SCAN+rVV10": {"on_each_member's_sign": {"agree": 3, "disagree": 0}, "on_each_pair's_order": {"agree": 2, "disagree": 0, "too_close_to_tell": 1}, "mean_difference": -0.433, "mean_absolute_difference_as_percent_of_the_mean_size": 2.2, "mean_absolute_difference_in_changes_between_members_as_percent_of_their_mean_size": 75.0}}}]}